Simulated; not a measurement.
{"formula": "SrZnIrO5", "space_group": "C2/c", "property": "band gap", "method": {"name": "HSE06, without phonons or spin–orbit coupling", "program": "dft", "known_error": "In our one test on a magnet of a 4d or 5d metal HSE06's gap was about 2 eV wider than the measured one, and in 44 magnetic insulators of 3d metals it missed by 0.7 eV on average."}, "notes": ["Whether the gap is direct is judged in the zone of the magnetic cell, which is twice as large as the crystal's primitive cell and folds its bands.", "HSE06 with spin–orbit coupling isn't set up here for magnets.", "Spin–orbit coupling, which is left out, may change this gap.", "The remaining notes are on the crystal's structure and ground state.", "The magnetic orders were compared without spin–orbit coupling, which is strong on Ir, and can change which is lowest.", "r²SCAN can choose the wrong magnetic order, or give one to a crystal that really has none."], "caution": "Some of these results are doubtful; see the notes after them.", "structure": {"cell": {"a": 6.605, "b": 9.383, "c": 7.229, "beta": 111.18}, "sites": [["Sr", "4e", 0, 0.3392, 0.25], ["Zn", "4e", 0, 0.6876, 0.25], ["Ir", "4a", 0, 0, 0], ["O", "4e", 0, 0.069, 0.25], ["O", "8f", 0.1, 0.1883, 0.5923], ["O", "8f", 0.2021, 0.4419, 0.9364]], "relaxed_in": "r²SCAN", "starting_structure": "a calculated one from the Alexandria database"}, "values": {"band_gap_eV": 1.47, "gap_type": "indirect", "least_direct_gap_eV": 1.62, "band_gap_with_spin_orbit_eV": null}, "ground_state": {"method": "r²SCAN", "program": "dft", "energy_above_hull_meV_per_atom": 29, "band_gap_eV": 0.44, "band_gap_with_spin_orbit_eV": 0.27, "magnetic_order": "antiferromagnetic"}, "notes_on_the_results": {"notes": ["HSE06 can hold up moments and open a false gap in a compound of a 4d or 5d metal that is really a metal, as many ruthenates and molybdates are.", "The remaining notes are on the crystal's structure and ground state.", "The ground state's band edges weren't searched for again with spin–orbit coupling, so its gap with that may be too wide."]}, "run_times": {"this_property": ["HSE06 single point with band energies (32 atoms, 24 k-points, bands at 7 k-points, spin-polarised): 2.2 min on 16 vCPUs (AMD EPYC)."]}}